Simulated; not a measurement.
{"formula": "Gd3Si2S8At", "space_group": "C2/c", "property": "Mössbauer parameters", "of": {"nucleus": "155Gd"}, "method": {"name": "r²SCAN", "program": "dft", "known_error": "In our tests its isomer shifts missed 17 measured ones by 0.02 mm/s on average, of a range of 0.7."}, "notes": ["The parameters are for atoms at rest. Velocities are for the γ ray of 86.5 keV. The coupling is eQVzz, for the ground level's tabulated quadrupole moment Q of +1270 mb (Stone, IAEA, INDC(NDS)-0833, 2021). A site's number counts its element's sites in the structure's order.", "The isomer shift is against a source in SmPd₃, from the density at the nucleus by a straight line that is fitted to the measured shifts of 17 sites. Thirteen of those sites are in closely related silicides, and none is in an oxide. In our tests on three metals, Vzz was 0.4 to 1.6 times the measured one.", "Spin–orbit coupling is left out, which can move the gradients at and beside Gd and At. In our tests it moved some heavy elements' by next to nothing, and Bi's in Bi₂Se₃ by over half.", "The gradients are those of the magnetic state, whose order, uneven filling of the orbitals or slight distortion can give a site a gradient or an asymmetry that the structure's symmetry forbids.", "Where the asymmetry is near 1, the signs and Vzz's axis say little.", "The remaining notes are on the crystal's structure and ground state.", "Nearly all the compounds of At from which the hull is built are copies of like elements' compounds, so a missing competing phase is likelier than usual.", "Spin–orbit coupling, left out unless a result names it, is strong in At. In our r²SCAN tests it raised four astatides' formation energies by 0.2 eV per At atom, lowered KAtF₄'s by as much, and narrowed the astatides' gaps by up to 0.9 eV.", "The gap in r²SCAN is typically 20 to 30% too narrow, by our tests.", "With spin–orbit coupling a gap in r²SCAN is usually too narrow, so it needn't be nearer the real one than the gap without.", "r²SCAN can choose the wrong magnetic order, or give one to a crystal that really has none."], "caution": "The crystal's structure or ground state is in some doubt; see the notes after the results.", "values": {"sites": {"Gd1": {"isomer_shift_mm_per_s": 0.65, "quadrupole_coupling_mm_per_s": -4.77, "Vzz_1e21_V_per_m2": -10.8, "asymmetry": 0.48, "Vzz_axis": "along a"}, "Gd2": {"isomer_shift_mm_per_s": 0.66, "quadrupole_coupling_mm_per_s": -3.18, "Vzz_1e21_V_per_m2": -7.23, "asymmetry": 0.92, "Vzz_axis": "at 21° to its shortest bond (to S)"}}, "mean_isomer_shift_mm_per_s": 0.65}, "structure": {"cell": {"a": 15.884, "b": 7.758, "c": 10.683, "beta": 98.83}, "sites": [["Gd", "4e", 0, 0.1024, 0.25], ["Gd", "8f", 0.2019, 0.3743, 0.6802], ["Si", "8f", 0.1587, 0.0386, 0.0262], ["S", "8f", 0.0689, 0.1593, 0.5354], ["S", "8f", 0.1435, 0.2479, 0.1464], ["S", "8f", 0.1486, 0.1, 0.8321], ["S", "8f", 0.2183, 0.4333, 0.4137], ["At", "4e", 0, 0.5196, 0.25]], "relaxed_in": "r²SCAN", "starting_structure": "a guess, made by putting other elements into another crystal's structure, with its cell estimated from like compounds, by learned potentials and a fit to DFT's volumes"}, "ground_state": {"method": "r²SCAN", "program": "dft", "energy_above_hull_meV_per_atom": 7, "magnetic_order": "antiferromagnetic", "kind_of_order_is_decided_in_this_method": false}, "notes_on_the_results": {"notes": ["No hyperfine field is given, since in our tests at Eu and Gd its contact part was 3 to 8 times the whole measured field.", "The remaining notes are on the crystal's structure and ground state.", "The magnetic order is undecided, since the lowest states are too close to rank with confidence.", "The ground state's band edges weren't searched for again with spin–orbit coupling, so its gap with that may be too wide."]}, "run_times": {"this_property": ["r²SCAN single point with electric field gradients (28 atoms, 72 k-points, spin-polarised): 67 s on 16 vCPUs (AMD EPYC)."]}}